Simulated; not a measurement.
{"formula": "Ba2In5As5", "space_group": "Pnma", "property": "refractive index and optical absorption", "method": {"name": "r²SCAN+rVV10 by independent particles, moved to HSE06's gap, without excitons, local fields, phonons or spin–orbit coupling", "program": "dft", "known_error": "In our tests on 54 crystals with direct gaps over 1.2 eV, it missed the refractive index measured below the gap by 3% on average, while Abbe numbers were about a quarter too high, and absorption near the edge was often only half the measured."}, "caution": "Some of these results are doubtful; see the notes after them.", "values": {"refractive_index_at_long_wavelengths": 3.59, "electronic_permittivity": 12.9, "refractive_index_at_589_nm": 4.28, "refractive_index_at_589_nm_by_polarisation": {"along a": 4.34, "along b": 4.13, "along c": 4.41}, "birefringence_at_long_wavelengths": 0.143, "birefringence_at_589_nm": 0.28, "abbe_number": null, "onset_of_direct_absorption_at_1_per_μm_eV": 1.05, "onset_above_band_gap_eV": 0.45, "onset_of_direct_absorption_at_10_per_μm_eV": 1.81, "direct_absorption_at_589_nm_per_μm": 18, "efficiency_of_an_ideal_solar_cell_0.5_μm_thick_by_direct_absorption_percent": 14.6}, "structure": {"cell": {"a": 17.584, "b": 4.295, "c": 18.008}, "sites": [["Ba", "4c", 0.0204, 0.25, 0.1213], ["Ba", "4c", 0.0423, 0.25, 0.631], ["In", "4c", 0.1577, 0.25, 0.312], ["In", "4c", 0.173, 0.25, 0.9418], ["In", "4c", 0.2894, 0.25, 0.6271], ["In", "4c", 0.3115, 0.25, 0.2791], ["In", "4c", 0.3291, 0.25, 0.9721], ["As", "4c", 0.0821, 0.25, 0.4429], ["As", "4c", 0.1036, 0.25, 0.8094], ["As", "4c", 0.3042, 0.25, 0.1259], ["As", "4c", 0.3861, 0.25, 0.5119], ["As", "4c", 0.3935, 0.25, 0.7367]], "relaxed_in": "r²SCAN+rVV10", "starting_structure": "a measured one from the Crystallography Open Database"}, "ground_state": {"method": "r²SCAN+rVV10", "program": "dft", "energy_above_hull_meV_per_atom": 0, "magnetic_order": "none"}, "notes_on_the_results": {"notes": ["Every transition is moved up by 0.21 eV, which makes the least direct gap 0.60 eV, as in HSE06. That is also its band gap.", "The transition across r²SCAN+rVV10's least direct gap, at Γ, is weak: its Kane energy 2|p|²/m is 0.03 eV, as a mean over polarisations (0.00 along a, 0.00 along b and 0.10 along c). That is summed over the 2 transitions within about 0.03 eV of the lowest. The first transition at that point whose mean Kane energy is 1 eV or more lies 0.48 eV higher.", "Direct absorption that is under 1 per μm, but can still matter in a thick piece, begins at the least direct gap of 0.60 eV.", "Some polarisation reaches 1 per μm at 1.02 eV, and at 1.19 eV all of them do, a spread of 0.17 eV. By axis, it is first reached at 1.02 eV along a, 1.19 eV along b and 1.08 eV along c.", "Up to 8 eV, the mean ε₂, smoothed, has a peak of 19 at 3.6 eV.", "Light of 589 nm lies above the direct gap, so the index there is the real part of a complex one, which we haven't tested and which can change fast with the wavelength. The mean index rises by 0.1934 from 656 to 486 nm, for an Abbe number of 17.0, which doesn't count, since the crystal absorbs at or near those wavelengths.", "Sunlight (AM1.5G) offers 62.1 mA/cm² above the band gap of 0.60 eV, of which a film 500 nm thick on a mirror, with no reflection at its front, absorbs 48.1. With only the radiative loss of a perfect absorber with that gap, a film's efficiency would be 14.6%.", "The onsets share the error of HSE06's gap. In our tests on 27 semiconductors to which it gave under 1 eV, HSE06 missed the measured gap by 0.2 eV on average.", "The remaining notes are on the crystal's structure and ground state.", "In r²SCAN+rVV10, a gap as narrow as this crystal's is often half the real one, or less."]}, "run_times": {"this_property": ["HSE06 single point with band energies (48 atoms, 4 k-points, bands at 2 k-points): 14 min on 32 vCPUs (AMD EPYC).", "r²SCAN+rVV10 single point with independent-particle optics (48 atoms, 28 k-points, 279 empty bands): 51 min on 32 vCPUs (AMD EPYC).", "r²SCAN+rVV10 single point with independent-particle optics (48 atoms, 28 k-points, 1 k-point for the optics, 101 empty bands): 2.5 min on 16 vCPUs (AMD EPYC).", "Together these used 35 vCPU-hours."]}}